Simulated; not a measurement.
{"formula": "LaZnSn", "space_group": "P-6m2", "property": "Bader charges", "method": {"name": "r²SCAN, with Bader's analysis of the density", "program": "our DFT code", "known_error": "In our tests on over 100 crystals, our DFT code's and VASP's mean charges of an element differed by 0.01 e in the median, and by about 0.3 e at most, in perchlorates, where our DFT code's match a calculation with all the electrons."}, "notes": ["A Bader charge is not an oxidation state: in a salt it's usually smaller, and in an alloy it also counts how the atoms share the space.", "Our own script averages the atoms' charges, and gives any maximum of the density on a bond between two like atoms of a non-metal or metalloid to those atoms.", "Electrons between the atoms, as in an electride, count as an atom's unless the density has a maximum there.", "The values leave out spin–orbit coupling."], "caution": "The crystal's structure or ground state is in some doubt; see the notes after the results.", "values": {"mean_charges_e": {"La": 1.45, "Zn": -0.4, "Sn": -1.06}, "mean_basin_volumes_Å3": {"La": 24.8, "Zn": 20.7, "Sn": 33.6}}, "structure": {"cell": {"a": 4.538, "c": 13.306}, "sites": [["La", "1a", 0, 0, 0], ["La", "2g", 0, 0, 0.3312], ["Zn", "1d", "1/3", "2/3", 0.5], ["Zn", "2i", "2/3", "1/3", 0.1324], ["Sn", "1f", "2/3", "1/3", 0.5], ["Sn", "2h", "1/3", "2/3", 0.1757]], "relaxed_in": "r²SCAN", "starting_structure": "a calculated one from the Alexandria database"}, "ground_state": {"method": "r²SCAN", "program": "our DFT code", "energy_above_hull_meV_per_atom": 28, "magnetic_order": "none"}, "notes_on_the_results": {"notes": ["The remaining notes are on the crystal's structure and ground state.", "The crystal lies 28 meV per atom above another structure of this formula, one from the Materials Project in space group P6_3/mmc."]}, "run_times": {"this_property": ["Our DFT code, r²SCAN single point with Bader charges (9 atoms, 484 k-points): 47 s on 4 vCPUs (AMD EPYC)."]}}